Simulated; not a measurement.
{"formula": "AgNiCo2F8", "space_group": "Cmmm", "property": "relaxed structure and formation energy", "method": {"name": "r²SCAN+U (U = 2.4 eV on Ni and 2.3 eV on Co)", "program": "dft", "known_error": "On oxides and halides with a U in our tests, it missed measured formation enthalpies by 0.03 eV per atom and volumes by 1% on average. Its competing phases and elements may have used any of our builds. Put on one zero, their energies agreed within 0.13 meV per atom in nine of ten, but about one magnetic run in fifty ended in another state."}, "notes": ["A learned potential took the relaxation's first steps, and DFT finished it. No distortion of lower symmetry was looked for, except any that an order of spins or orbitals brings, so the crystal may be unstable against one.", "The hull is built from a list of measured and predicted phases of these elements, in the same method. Most of those were relaxed by a learned potential and then loosely by DFT, which in a few left the potential's cell as it was.", "The energies of the metals with a U, and of O₂, F₂ and Cl₂, each have a shift that is fitted to measured formation enthalpies.", "In our tests on fluorides of Cr and Co, the method favoured the metal's higher valence by about 0.2 eV per metal atom, which bears on the energy above the hull.", "A label such as F1 counts that element's sites, in the structure's order.", "The formation energy is relative to fcc Ag, Ni's fitted energy, Co's fitted energy and F₂'s fitted energy.", "Our list of phases has no other structure of this formula, so none was compared.", "Its gap is called direct or indirect in the zone of the magnetic cell, which is twice as large as the crystal's primitive cell and folds its bands.", "r²SCAN+U can choose the wrong magnetic order, or give one to a crystal that really has none."], "caution": "Some of these results are doubtful; see the notes after them.", "structure": {"cell": {"a": 6.673, "b": 6.644, "c": 6.595}, "sites": [["Ag", "2a", 0, 0, 0], ["Ni", "2d", 0, 0, 0.5], ["Co", "4l", 0, 0.5, 0.2599], ["F", "4i", 0, 0.3156, 0], ["F", "4j", 0, 0.3023, 0.5], ["F", "8o", 0.2044, 0, 0.2767]], "relaxed_in": "r²SCAN+U (U = 2.4 eV on Ni and 2.3 eV on Co)", "before_relaxation": {"source": "a calculated one from the Alexandria database", "space_group": "Cmmm", "cell": {"a": 6.759, "b": 6.831, "c": 6.599}, "sites": [["Ag", "2a", 0, 0, 0], ["Ni", "2d", 0, 0, 0.5], ["Co", "4l", 0, 0.5, 0.2586], ["F", "4i", 0, 0.3225, 0], ["F", "4j", 0, 0.3023, 0.5], ["F", "8o", 0.2085, 0, 0.2784]]}}, "values": {"formation_energy_eV_per_atom": -2.071, "energy_above_hull_meV_per_atom": 28, "band_gap_eV": 0.14, "gap_is_direct": true, "least_direct_gap_eV": 0.14, "density_g_per_cm3": 4.96, "volume_Å3_per_atom": 12.18, "magnetic_order": "antiferromagnetic", "kind_of_order_is_decided_in_this_method": false, "net_moment_μB_per_formula_unit": 0.0, "dimensions_of_bonding": 3, "is_polar": false, "nearest_neighbours_Å": {"Co–F": 1.98, "Ni–F": 2.01, "Ag–F": 2.1}, "neighbours": {"Ag": "6 F (2 at 2.10 and 4 at 2.28 Å) [AgF₆ octahedron, angles 74 to 106°]", "Ni": "6 F at 2.01 Å [NiF₆ octahedron, angles 86 to 94°]", "Co": "6 F (2 at 1.98, 2 at 2.06 and 2 at 2.11 Å) [CoF₆ octahedron, angles 71 to 105°]", "F1": "1 Ag at 2.10 Å and 2 Co at 2.11 Å", "F2": "1 Ni at 2.01 Å and 2 Co at 2.06 Å", "F3": "1 Co at 1.98 Å, 1 Ni at 2.01 Å (Co–F–Ni 136°) and 1 Ag at 2.28 Å"}, "shortest_distances_of_other_pairs_Å": {"Co–Co": 3.17, "Ag–Ni": 3.3, "Ni–Co": 3.68, "Ag–Co": 3.74}, "lowest_mixture_of_other_formulas": [{"formula": "AgCoF4", "space_group": "P2_1/c", "share_of_atoms": 0.5, "formation_energy_eV_per_atom": -1.86, "structure_is_by_analogy": true}, {"formula": "CoF2", "space_group": "P4_2/mnm", "share_of_atoms": 0.25, "formation_energy_eV_per_atom": -2.363, "structure_is_from": "the Materials Project"}, {"formula": "NiF2", "space_group": "P4_2/mnm", "share_of_atoms": 0.25, "formation_energy_eV_per_atom": -2.309, "structure_is_from": "the Materials Project"}], "energy_above_that_mixture_meV_per_atom": 28}, "notes_on_the_results": {"notes": ["In a separate calculation of its elastic constants at 0 K, a strain lowered the structure's energy, so it came out mechanically unstable. These values are for it undistorted.", "Through its 6 F, Ag shares edges with 2 Ni, and corners with 8 Co. Through its 6 F, Ni shares edges with 2 Ag, and corners with 8 Co. Through its 6 F, Co shares edges with 2 Co, and corners with 4 Ag and 4 Ni.", "The magnetic order is undecided, since the lowest states are too close to rank with confidence.", "Occupations of the d shells' natural orbitals, out of 1 for each spin, with U = 2.3 eV on Co and 2.4 eV on Ni: Ni, majority 1.00 × 5 and minority 1.00 × 2, 0.99, 0.10 × 2; Co, majority 1.00 × 3, 0.99 × 2 and minority 0.99, 0.96, 0.10, 0.08, 0.03.", "The electrons with a U may settle in several states, and this is the lowest that a search found in this cell.", "The crystal has moments on Ag, which has no U, and in our tests on such compounds so narrow a gap in r²SCAN+U was typically a seventh of HSE06's."]}, "run_times": {"relaxation_and_ground_state": ["The learned potential PET-OMat, first guess at the structure, which DFT may not use (12 atoms): 8 s on 4 vCPUs (Intel Xeon).", "r²SCAN+U single point, 17 runs: from 11 s (12 atoms, 72 k-points, spin-polarised) to 25 s (24 atoms, 54 k-points, spin-polarised, light settings) on 4 vCPUs (AMD EPYC), summing to 5.0 min.", "r²SCAN+U single point, 9 runs (spin-polarised): from 12 s (24 atoms, 90 k-points, light settings) to 30 s (24 atoms, 320 k-points) on 16 vCPUs (AMD EPYC), summing to 2.5 min.", "r²SCAN+U search for the lowest filling of the orbitals, 2 runs (3×3×3 k-mesh, spin-polarised, light settings): 24 s (24 atoms) and 80 s (12 atoms) on 4 vCPUs (AMD EPYC).", "r²SCAN+U relaxation, 3 runs (spin-polarised): from 12 s (12 atoms, 256 k-points, 5 steps) to 41 s (24 atoms, 320 k-points, 5 steps) on 16 vCPUs (AMD EPYC), summing to 70 s.", "r²SCAN+U single point with band energies, 2 runs (24 atoms, 320 k-points, spin-polarised): 24 s (bands at 16 k-points) and 35 s (bands at 110 k-points) on 16 vCPUs (AMD EPYC).", "Together these used 1.7 vCPU-hours."]}}